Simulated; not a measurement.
{"formula": "TaON", "space_group": "C2/m", "property": "point defect", "of": {"defect": "F on O's site", "site": ["O", "4i", 0.1403, 0, 0.5065]}, "method": {"name": "DD-RSH-CAM supercell at one k-point, with the atoms held where r²SCAN left them after a search in PBEsol, and corrected for its size", "program": "VASP 6.6.1, with our DFT code for the band gap and the permittivities, and pydefect 0.10.1 for the correction", "known_error": "Seventeen donors' levels were 0.19 eV from measured ones on average, but the six deeper than 0.1 eV were 0.4 off and the worst 1.7."}, "notes": ["Charges from +1 to −1 were calculated, in a supercell of 72 atoms whose images lie 9.7 Å apart. There, at one mean-value k-point, away from Γ, VASP relaxed nine defect structures with PBEsol, and then, with r²SCAN, the best at each charge that the defect held. A relaxation stops, often at its first step in the second functional, once it is predicted to gain under 4 meV more in the first or 8 meV in the second, and that gain is counted. One that runs out of steps may have up to 50 meV left. The size correction (after Kumagai and Oba) uses a static permittivity of 31 to 41 by axis. Of two sites it is on the one that is lowest at a charge of +1, by 0.51 eV in PBEsol. Its other charges were started only there, and on another site its levels may differ.", "Only the nearest neighbours are listed, so longer bonds may be left out.", "A shallow level's depth isn't the hybrid's own, since the model takes its mass and permittivity from the study in r²SCAN.", "The remaining notes are on the crystal's structure and ground state.", "A real form can lie above another if it is made at high pressure or temperature. DFT can also misrank two forms, as r²SCAN puts rutile above anatase, and hcp Co above bcc.", "The gap in r²SCAN is typically 20 to 30% too narrow, by our tests."], "caution": "Some of these results are doubtful; see the notes after them.", "values": {"host_band_gap_eV": 3.86, "stable_charges": [1, 0], "further_charges_may_be_stable": true, "transition_levels": [{"charges": "+1/0", "above_valence_band_eV": 3.85, "below_conduction_band_eV": 0.01, "kind": "shallow donor"}]}, "structure": {"cell": {"a": 13.063, "b": 3.857, "c": 6.722, "beta": 107.68}, "sites": [["Ta", "4i", 0.1023, 0, 0.2078], ["Ta", "4i", 0.1885, 0, 0.8049], ["O", "4i", 0.1403, 0, 0.5065], ["O", "4i", 0.3649, 0, 0.7892], ["N", "4i", 0.0543, 0, 0.863], ["N", "4i", 0.2586, 0, 0.1476]], "relaxed_in": "r²SCAN", "starting_structure": "a measured one from the Crystallography Open Database"}, "ground_state": {"method": "r²SCAN", "program": "our DFT code", "energy_above_hull_meV_per_atom": 42, "magnetic_order": "none"}, "notes_on_the_results": {"notes": ["VASP then ran DD-RSH-CAM on two of the defect's structures and on the perfect cell, with the atoms held. Those are the states that were stable in r²SCAN or might become so, and the hybrid hasn't tested any other charge. The valence-band top is the perfect cell's highest level, moved by r²SCAN's step from its k-point to the true top, and the gap of 3.9 eV is DD-RSH-CAM's by our DFT code. These values leave out spin–orbit coupling, which hardly changes the ground state's gap. DD-RSH-CAM's share of exact exchange falls from 100% at short range to 15% at long range, which is the inverse of the crystal's electronic permittivity, and is half way between at 0.4 Å. Where a band edge is made of d levels whose shell isn't full, DD-RSH-CAM's gap can be far too wide: by 1 to 3 eV in the monoxides from MnO to NiO (Liu et al., 2020, J. Phys.: Condens. Matter 32, 015502). In our tests it is 0.7 eV too wide in TiO₂, whose shell is empty, and in LiCoO₂, whose cobalt has no moment, it is 6.5 eV where HSE06 gives 4.2.", "As the Fermi level rises through the gap, the defect's charge goes from +1 to 0. (+1/0) is shallow: no deeper state of its electron was found, and a hydrogen-like model with a calculated band mass of 1.2 free-electron masses binds it by roughly 0.014 eV. No negative state was found to be stable in the gap.", "Counting from the valence-band top, the study from r²SCAN's energies, in HSE06's gap of 3.4 eV, has (+1/0) shallow, about 0.014 eV from the conduction-band bottom by a hydrogen-like model.", "At a charge of +1, it has 2 Ta at 2.08 to 2.11 Å, where O had 2 Ta at 1.91 Å.", "In DD-RSH-CAM some of the charge is in a band at a charge of 0, so that state is left out.", "At a charge of −1 the extra electrons spread widely from each of the search's usual starting structures that settled in PBEsol, whose conduction band lies too low. So four distorted starting structures were relaxed again at a k-point where that band lies 0.36 eV higher. None gave a settled structure with those electrons localised in the gap. A DX centre isn't ruled out.", "These further numbers aren't settled. A state at a charge of 0 isn't counted, since some of the charge is in a band. If it is counted, then by DD-RSH-CAM's own states, at +1 and 0, (+1/0) lies 0.35 eV below the conduction-band bottom. The energy of so spread an electron depends on the cell. At its one k-point, the perfect crystal's lowest empty level lies 0.00 eV above the conduction-band bottom, and the electron gains up to 0.27 eV by exchange with itself.", "The remaining notes are on the crystal's structure and ground state.", "The crystal lies 42 meV per atom above another structure of this formula, a measured one (COD 1525454) in space group P2_1/c."]}, "run_times": {"this_property": ["Our DFT code, r²SCAN DFPT permittivity and Born charges with their ground state (12 atoms, 96 k-points, further k-points of its own for the field's response): 14 s on 16 vCPUs (AMD EPYC).", "Our DFT code, RPA@r²SCAN dielectric matrix at one q-point with its ground state (12 atoms, 4 k-points, 673 empty bands, 150 eV screening cutoff): 12 s on 16 vCPUs (AMD EPYC).", "Our DFT code, DD-RSH-CAM single point (12 atoms, 72 k-points): 47 s on 16 vCPUs (AMD EPYC).", "Our DFT code, DD-RSH-CAM's screened stand-in single point with band energies (12 atoms, 72 k-points, bands at 7 k-points): 1.8 min on 16 vCPUs (AMD EPYC).", "Our DFT code, r²SCAN single point (12 atoms, 72 k-points): 8 s on 4 vCPUs (AMD EPYC).", "Our DFT code, HSE06 single point with band energies (12 atoms, 72 k-points, bands at 7 k-points): 78 s on 16 vCPUs (AMD EPYC).", "Our DFT code, r²SCAN single point with band energies (12 atoms, 135 k-points, bands at 4 k-points): 10 s on 4 vCPUs (AMD EPYC).", "Our DFT code, r²SCAN DFPT Γ-point phonons, permittivity and Born charges with their ground state (12 atoms, 96 k-points, further k-points of its own for the field's response): 35 s on 16 vCPUs (AMD EPYC).", "pydefect, finite-size charge corrections, 9 runs: 2 to 3 s each on 4 vCPUs, summing to 26 s.", "Its runs, timed or not, include those on the perfect crystal, and the semilocal search for the defect's structures."]}}